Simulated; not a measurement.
{"formula": "Pd8Ga2Sn", "space_group": "C2/m", "property": "plasma frequency and Fermi velocity", "method": {"name": "r²SCAN", "program": "The DFT code and BoltzTraP2 26.3.1", "known_error": "In our tests on 28 metals, its plasma frequencies missed the measured ones by 13% in the median and were mostly too high, most of all in the magnets Fe and FeSn, at 1.7 and 2.6 times the measured."}, "notes": ["BoltzTraP2 interpolated the bands from 2646 irreducible k-points. The sums over the Fermi surface are at 300 K, without spin–orbit coupling. The plasma frequency is Drude's, unscreened. All electrons are taken to have one mean free path λ, which isn't calculated. Correlations that make electrons heavier are left out."], "structure": {"cell": {"a": 14.013, "b": 4.062, "c": 6.293, "beta": 109.72}, "sites": [["Pd", "4i", 0.0999, 0, 0.4728], ["Pd", "4i", 0.1768, 0, 0.936], ["Pd", "4i", 0.3314, 0, 0.751], ["Pd", "4i", 0.4642, 0, 0.2589], ["Ga", "4i", 0.2948, 0, 0.3306], ["Sn", "2a", 0, 0, 0]], "relaxed_in": "r²SCAN", "starting_structure": "a calculated one from the Alexandria database"}, "values": {"plasma_frequency_eV": 5.14, "rms_fermi_velocity_1e5_m_per_s": 6.65, "resistivity_times_mean_free_path_1e-16_ohm_m2": 13.3, "lowest_plasma_frequency_eV": 4.83, "highest_plasma_frequency_eV": 5.69, "resistivity_times_mean_free_path_along_best_axis_1e-16_ohm_m2": 11.3, "resistivity_times_mean_free_path_along_worst_axis_1e-16_ohm_m2": 15.5}, "ground_state": {"method": "r²SCAN", "program": "dft", "energy_above_hull_meV_per_atom": 35, "magnetic_order": "none"}, "notes_on_the_results": {"notes": ["The plasma frequency is 5.69 eV along c, 4.85 along b and 4.83 normal to the bc plane, with a root mean square of 5.14. On their own k-mesh, these sums have 0.35 states per eV and atom at the Fermi level.", "The resistivity times λ is 11.3 × 10⁻¹⁶ Ω m² at 2° from c, 13.8 along b and 15.5 at 2° from the normal to the bc plane, with a harmonic mean of 13.3."]}, "run_times": {"this_property": ["r²SCAN single point with band energies, 9 runs (11 atoms, 300 k-points): from 24 s to 56 s (both of those: bands at 882 k-points) on 16 vCPUs, summing to 5.6 min.", "BoltzTraP2, band interpolation and Boltzmann transport, 4 runs (11 atoms, 5 bands): from 8 s (128 irreducible k-points) to 48 s (2,646 irreducible k-points) on 4 vCPUs (AMD EPYC), summing to 78 s.", "Together these used 95 vCPU-minutes."]}}